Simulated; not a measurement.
{"formula": "Cs2RbNbBr8", "space_group": "P2/m", "property": "effective masses", "method": {"name": "r²SCAN+rVV10 without spin–orbit coupling or phonons, as the bare bands' conductivity masses, averaged over each edge's carriers at 300 K", "program": "The DFT code and BoltzTraP2 26.3.1"}, "notes": ["A carrier's mass is the harmonic mean over directions.", "The distance to the next band is the least at one k-point, among the states within 0.1 eV of the edge.", "Values are capped at 50 mₑ. A heavier mass is only rough, and the interpolation's noise can make it far too light.", "Coordinates of k are in the reciprocal axes of the conventional cell."], "caution": "Some of these results are doubtful; see the notes after them.", "structure": {"cell": {"a": 6.072, "b": 10.407, "c": 8.104, "beta": 108.66}, "sites": [["Cs", "2i", 0, 0.2378, 0], ["Rb", "1g", 0.5, 0, 0.5], ["Nb", "1h", 0.5, 0.5, 0.5], ["Br", "2m", 0.1144, 0, 0.7512], ["Br", "2n", 0.086, 0.5, 0.3054], ["Br", "4o", 0.4096, 0.3251, 0.6878]], "relaxed_in": "r²SCAN+rVV10", "starting_structure": "a calculated one from the Alexandria database"}, "values": {"electron_mass_mₑ": 3.8, "electron_masses_by_direction_mₑ": {"along a": 1.4, "normal to the ab plane": 22, "along b": 33}, "electron_density_of_states_mass_mₑ": 6.4, "effective_density_of_conduction_states_at_300_K_per_cm3": 4.1e+20, "conduction_bottom_at": "zone-boundary point k = (0.5, 0.5, 0)", "distance_to_the_next_conduction_band_eV": 0.01, "hole_mass_mₑ": 4.8, "hole_masses_by_direction_mₑ": {"at 8° from the normal to the ab plane": 1.9, "at 8° from a": 9.3, "along b": "over 50"}, "hole_density_of_states_mass_mₑ": 5.4, "effective_density_of_valence_states_at_300_K_per_cm3": 3.2e+20, "valence_top_at": "zone-boundary point k = (0, 0.5, 0)", "distance_to_the_next_valence_band_eV": 0.31}, "ground_state": {"method": "r²SCAN+rVV10", "program": "dft", "energy_above_hull_meV_per_atom": 117, "magnetic_order": "none"}, "notes_on_the_results": {"notes": ["Holes, whose edge lies at the zone-boundary point k = (0, 0.5, 0): 1.92 mₑ at 8° from the normal to the ab plane, 9.35 at 8° from a and 420 along b, with a harmonic mean of 4.77. Their density-of-states mass, with all bands and valleys, is 5.42 mₑ. At the edge's own wavevector, the next band lies 0.42 eV lower. Among the states within 0.1 eV of the edge, that vertical distance falls to about 0.31 eV.", "The gap of these bands, 0.49 eV, is well under HSE06's with spin–orbit coupling, 1.07, so their edges may be other states than the real ones, or have other shapes.", "The remaining notes are on the crystal's structure and ground state.", "In r²SCAN+rVV10, a gap as narrow as this crystal's is often half the real one, or less."], "on_the_method": {"known_error": "We have no test on bands as narrow as its electrons' and holes', whose masses depend strongly on the functional, and whose real carriers often hop as small polarons."}}, "run_times": {"this_property": ["r²SCAN+rVV10 single point with band energies, 5 runs (12 atoms, 48 k-points): from 10 s (bands at 42 k-points) to 37 s (bands at 270 k-points) on 16 vCPUs, summing to 2.0 min.", "BoltzTraP2, band interpolation and Boltzmann transport (12 atoms, 5 bands, 539 irreducible k-points): 5 s on 4 vCPUs (AMD EPYC).", "Together these used 32 vCPU-minutes."]}}